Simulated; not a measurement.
{"reaction": "Al(iPr)3 → AlH(iPr)2 + propene", "what": "β-Hydride elimination from iPr in triisopropylaluminium, in the gas", "ligands": {"iPr": "isopropyl"}, "about": "Each species is calculated as one uncharged molecule in vacuum, in its lowest form found, whatever its form in a real solid, liquid or vapour. Molecules are chosen to fill series, and some have never been made.", "series": ["β-Hydride elimination from iPr in M(iPr)3, in the gas", "β-Hydride elimination from X in AlX3, in the gas", "β-Hydride elimination from iPr in Al(iPr)Z2, in the gas"], "method": {"program": "The DFT code, in Gaussian basis sets, with all electrons and scalar relativity (X2C).", "structures": "Shapes, conformers and spins were searched with the learned potential OrbMol-v2. The lowest few of each spin were then relaxed in PBE0-D3(BJ), which also gave the harmonic vibrations. That used x2c-TZVPPall on C and H, and the energies' basis on other atoms.", "energies": "Single points on those structures, each with a search for lower electronic states, in x2c-TZVPPall (quadruple zeta from K on) with added diffuse functions, and with no counterpoise correction. Open shells are unrestricted, and so is a singlet where that lowers it. Each species has the spin that is lowest in ωB97M-V, which is the main method. ωB97M(2) is a double hybrid.", "CCSD(T)": "On restricted Hartree–Fock orbitals, in x2c-TZVPPall, plus MP2's change on going to x2c-QZVPPall with added diffuse functions. Hf to Hg instead have cc-pwCVTZ-PP and cc-pwCVQZ-PP, with core potentials. The valence is correlated, with any shells just under it, and the rest is frozen. It isn't extrapolated to a complete basis.", "thermal_terms": "An ideal gas at 1 bar, of rigid rotors with PBE0-D3(BJ)'s unscaled harmonic vibrations. The entropy of modes under about 100 cm⁻¹ is damped by Grimme's formula. Only one conformer counts, so entropies and free energies of floppy molecules are rough. All the methods share these terms, and the spin–orbit shift.", "charges_and_bond_orders": "Intrinsic charges and spin populations come from the DFT code's own form of intrinsic atomic orbitals, and bond orders are Wiberg–Mayer indices in similar orbitals.", "spin_orbit_coupling": "Only degenerate radicals' first-order lowering is counted, from their PBE0 orbitals, or for a free atom from the DFT code's built-in PBE atom."}, "check_against_measurements": "This kind of step is unchecked, as the check had no such case. On 16 measured enthalpies of reductive elimination (of H2, CH4, SiH4 or a halogen, mostly from groups 13 and 14), ωB97M-V is off by a mean of 11 kJ/mol (3.7%), and passes the marks that were set beforehand.", "check_of_the_search": "Of 139 random reactions that were searched again, with 2.5 times the effort and other random starts, 0 of 263 species and 2 of 32 saddles came out over 4 kJ/mol lower. The largest fall in a barrier was 41 kJ/mol (13%). The reaction enthalpies moved by a mean of 0.1 kJ/mol (0.04%). That leaves out 1 whose repeat hadn't ended.", "products_less_reactants": {"enthalpy_at_298_K_kJ_per_mol": {"ωB97M-V": 100.8, "PBE0-D3(BJ)": 111.8, "r²SCAN-D4": 103.0, "ωB97M(2)": 100.3, "CCSD(T)": 97.2}, "agreement": "The 5 values agree on its sign. They span 15 kJ/mol, or 14% of ωB97M-V's.", "its_parts_kJ_per_mol": {"ωB97M-V electronic energy": 117.3, "spin–orbit shift": 0.0, "PBE0-D3(BJ) zero-point energy": -17.4, "heating to 298 K": 0.9}, "PBE0-D3(BJ)_entropy_at_298_K_J_per_mol_K": 176, "ωB97M-V_Gibbs_energy_at_1_bar_kJ_per_mol": {"298 K": 48, "500 K": 11, "700 K": -27}, "D3(BJ)_dispersion's_part_of_PBE0's_value_kJ_per_mol": 15.8}, "barrier": {"path": "One step, in the reactant's spin, in which a hydrogen moves from the ligand's β carbon to the centre, through a four-membered ring. No other mechanism was searched, and one may be faster.", "search": "It's the lowest found in 32 tries with the learned potential OrbMol-v2, refined in PBE0-D3(BJ). Only the potential's own saddle, which lies close by, was followed downhill to both sides.", "check_against_measurements": "A check on 9 measured activation energies (of β-hydride elimination from alkyls of B, Al and Ga, and of the decay of SiH4, Si2H6 and GeH4) missed its marks, as only 5 gave a saddle in PBE0. With ωB97M-V added for such saddles, 9 of the same cases give one, and ωB97M-V is off by a mean of 10 kJ/mol (6.3%), and most on Si2H6, whose saddle lies under its products. Its changes between like molecules are 83% off, and too few are clear for a verdict.", "from_the_separate_reactants_to_the_saddle_without_tunnelling": {"enthalpy_at_298_K_kJ_per_mol": {"ωB97M-V": 115.8, "PBE0-D3(BJ)": 108.1, "r²SCAN-D4": 95.8, "ωB97M(2)": 120.3, "CCSD(T)": 118.2}, "agreement": "The 5 values agree on its sign. They span 25 kJ/mol, or 21% of ωB97M-V's.", "its_parts_kJ_per_mol": {"ωB97M-V electronic energy": 128.3, "spin–orbit shift": 0.0, "PBE0-D3(BJ) zero-point energy": -10.0, "heating to 298 K": -2.6}, "PBE0-D3(BJ)_entropy_at_298_K_J_per_mol_K": -23, "ωB97M-V_Gibbs_energy_at_1_bar_kJ_per_mol": {"298 K": 123, "500 K": 126, "700 K": 129}, "D3(BJ)_dispersion's_part_of_PBE0's_value_kJ_per_mol": -3.2}, "saddle_in_PBE0-D3(BJ)": {"imaginary_wavenumber_cm⁻¹": 694, "breaking": [{"bond": "C–H", "length_Å": 1.712, "order": 0.29}, {"bond": "Al–C", "length_Å": 2.148, "order": 0.44}], "forming": [{"bond": "Al–H", "length_Å": 1.676, "order": 0.54}], "moving_hydrogen's_intrinsic_charge_e": -0.13, "centre's_intrinsic_charge_e": 0.89, "atoms_Å": "Al 0.000 0.000 0.000; C -1.411 -0.845 2.416; C -1.370 -1.108 0.912; C -1.195 -2.596 0.631; H -2.195 -1.436 2.907; H -0.465 -1.116 2.895; H -1.601 0.205 2.651; H -2.336 -0.800 0.491; H -0.237 -2.968 1.011; H -1.973 -3.193 1.123; H -1.234 -2.823 -0.437; C 1.766 -1.220 -0.720; C 1.925 -0.750 0.587; C 2.917 0.332 0.922; H 1.424 -2.231 -0.902; H 2.339 -0.783 -1.530; H 0.350 -0.659 -1.500; H 1.668 -1.446 1.382; H 3.907 -0.090 1.126; H 2.623 0.905 1.802; H 3.028 1.039 0.097; C -1.064 2.482 -1.057; C 0.048 1.978 -0.138; C -0.039 2.665 1.223; H -1.051 3.575 -1.141; H -2.054 2.209 -0.676; H -0.982 2.071 -2.066; H 1.009 2.243 -0.595; H -0.980 2.430 1.729; H 0.000 3.757 1.123; H 0.770 2.370 1.895"}}, "rates": {"method": "Transition-state theory for this one path, with no tunnelling or recrossing. It's capped where the step or its reverse would outrun the collisions of hard spheres 5 Å across. It's the forward rate alone, in the high-pressure limit, so a small molecule at a reactor's pressure can be far slower, and a surface far faster. The rates aren't checked against measurements, and an error of 10 kJ/mol changes one 8-fold at 300 °C. The methods share their entropies, whose error can be tenfold too, and isn't in the spread.", "200 °C": {"log10_of_the_rate_per_s": {"ωB97M-V": -0.9, "PBE0-D3(BJ)": 0.0, "r²SCAN-D4": 1.4, "ωB97M(2)": -1.4, "CCSD(T)": -1.1}, "spread_across_methods_in_powers_of_ten": 2.7, "in_ωB97M-V": {"set_by": "the saddle", "ΔH_kJ_per_mol": 115, "log10_of_the_prefactor_of_exp(−ΔH/RT)_per_s": 11.9}}, "300 °C": {"log10_of_the_rate_per_s": {"ωB97M-V": 1.5, "PBE0-D3(BJ)": 2.2, "r²SCAN-D4": 3.3, "ωB97M(2)": 1.1, "CCSD(T)": 1.3}, "spread_across_methods_in_powers_of_ten": 2.2, "in_ωB97M-V": {"set_by": "the saddle", "ΔH_kJ_per_mol": 115, "log10_of_the_prefactor_of_exp(−ΔH/RT)_per_s": 12.0}}, "400 °C": {"log10_of_the_rate_per_s": {"ωB97M-V": 3.2, "PBE0-D3(BJ)": 3.8, "r²SCAN-D4": 4.7, "ωB97M(2)": 2.8, "CCSD(T)": 3.0}, "spread_across_methods_in_powers_of_ten": 1.9, "in_ωB97M-V": {"set_by": "the saddle", "ΔH_kJ_per_mol": 115, "log10_of_the_prefactor_of_exp(−ΔH/RT)_per_s": 12.1}}}, "species": [{"species": "Al(iPr)3", "name": "triisopropylaluminium", "formula": "C9H21Al", "spin": "singlet", "starts_relaxed": {"by the learned potential": 32, "by DFT, until clearly higher": 2}, "in_PBE0-D3(BJ)": {"bonds_to_the_centre": [{"ligand": "iPr", "count": 3, "distances_Å": {"Al–C": 1.978}, "bond_order": 0.79, "relaxed_force_constant_N_per_m": 207, "ligand's_intrinsic_charge_e": -0.36}], "angles_degrees": {"C–Al–C": [119, 120]}, "centre's_charge_e": {"intrinsic": 1.09, "Bader": 2.26}, "dipole_moment_D": 0.14, "highest_filled_level_eV": -6.53, "orbital_gap_eV": 5.87, "zero_point_energy_kJ_per_mol": 730.2, "entropy_at_298_K_J_per_mol_K": 526, "strongest_harmonic_infrared_bands_[cm⁻¹,km/mol]": [[630, 157], [3006, 308], [3063, 106], [3071, 124], [3098, 123]], "atoms_Å": "Al 0.000 0.000 0.000; C -1.079 -0.621 2.599; C -1.261 -1.022 1.131; C -1.135 -2.534 0.968; H -1.787 -1.151 3.247; H -0.077 -0.868 2.965; H -1.232 0.449 2.762; H -2.278 -0.726 0.836; H -0.130 -2.882 1.227; H -1.835 -3.070 1.619; H -1.330 -2.859 -0.057; C 2.336 -0.175 -1.808; C 1.662 -0.866 -0.628; C 2.619 -0.947 0.567; H 1.714 -0.189 -2.707; H 3.289 -0.654 -2.066; H 2.558 0.873 -1.587; H 1.417 -1.895 -0.921; H 3.557 -1.447 0.297; H 2.191 -1.498 1.410; H 2.893 0.049 0.934; C -0.955 1.940 -1.857; C -0.362 1.893 -0.444; C -1.276 2.612 0.542; H -1.153 2.971 -2.174; H -1.912 1.410 -1.912; H -0.291 1.496 -2.605; H 0.599 2.422 -0.476; H -2.235 2.097 0.651; H -1.500 3.634 0.213; H -0.835 2.683 1.540"}}, {"species": "AlH(iPr)2", "name": "hydridodiisopropylaluminium", "formula": "C6H15Al", "spin": "singlet", "starts_relaxed": {"by the learned potential": 32, "by DFT, until clearly higher": 3}, "in_PBE0-D3(BJ)": {"bonds_to_the_centre": [{"ligand": "H", "count": 1, "distances_Å": {"Al–H": 1.597}, "bond_order": 0.91, "relaxed_force_constant_N_per_m": 199, "ligand's_intrinsic_charge_e": -0.23}, {"ligand": "iPr", "count": 2, "distances_Å": {"Al–C": 1.971}, "bond_order": 0.8, "relaxed_force_constant_N_per_m": 210, "ligand's_intrinsic_charge_e": -0.36}], "angles_degrees": {"C–Al–C": [121], "C–Al–H": [119, 120]}, "centre's_charge_e": {"intrinsic": 0.96, "Bader": 2.25}, "dipole_moment_D": 0.72, "highest_filled_level_eV": -6.67, "orbital_gap_eV": 5.65, "zero_point_energy_kJ_per_mol": 503.4, "entropy_at_298_K_J_per_mol_K": 437, "strongest_harmonic_infrared_bands_[cm⁻¹,km/mol]": [[475, 76], [679, 264], [1867, 242], [3008, 169], [3074, 73]], "atoms_Å": "Al 0.000 0.000 0.000; H 0.451 -1.256 0.878; C 1.193 -1.068 -2.479; C 0.160 -0.073 -1.963; C -1.232 -0.394 -2.522; H 2.207 -0.818 -2.156; H 0.985 -2.081 -2.122; H 1.200 -1.109 -3.574; H 0.431 0.930 -2.317; H -1.582 -1.380 -2.197; H -1.986 0.338 -2.218; H -1.226 -0.414 -3.619; C -2.234 1.067 1.446; C -0.879 1.523 0.894; C -1.039 2.755 0.008; H -2.142 0.212 2.122; H -2.728 1.871 2.003; H -2.920 0.777 0.643; H -0.251 1.793 1.754; H -1.640 2.536 -0.880; H -0.079 3.141 -0.343; H -1.544 3.570 0.540"}}, {"species": "propene", "name": "propene", "formula": "C3H6", "smiles": "C=CC", "spin": "singlet"}], "run_times": ["search over shapes, conformers and spins, with the learned potential OrbMol-v2, 3 runs (9 to 31 atoms): 18 to 148 s each on 4 vCPUs (AMD EPYC, Intel Xeon).", "PBE0-D3(BJ) relaxations and vibrations, in the DFT code (31 atoms): 191 s on 16 vCPUs (Intel Xeon).", "single points in four functionals, with PBE0's charges and bond orders, in the DFT code, 2 runs (31 atoms): 97 to 99 s each on 16 vCPUs (AMD EPYC).", "PBE0-D3(BJ) relaxations and vibrations, in the DFT code (22 atoms): 139 s on 8 vCPUs (AMD EPYC).", "single points in four functionals, with PBE0's charges and bond orders, in the DFT code (22 atoms): 90 s on 8 vCPUs (AMD EPYC).", "PBE0-D3(BJ) relaxations and vibrations, in the DFT code (9 atoms): 12 s on 4 vCPUs (AMD EPYC).", "single points in four functionals, with PBE0's charges and bond orders, in the DFT code (9 atoms): 27 s on 4 vCPUs (AMD EPYC).", "CCSD(T) in a triple-zeta basis, and MP2 in a quadruple-zeta one, in the DFT code, 2 runs (31 atoms): 31 to 32 s each on one H200.", "CCSD(T) in a triple-zeta basis, and MP2 in a quadruple-zeta one, in the DFT code (22 atoms): 317 s on 16 vCPUs (AMD EPYC).", "CCSD(T) in a triple-zeta basis, and MP2 in a quadruple-zeta one, in the DFT code (9 atoms): 7 s on 8 vCPUs (AMD EPYC).", "search for the saddle point, with the learned potential OrbMol-v2 (31 atoms): 1,127 s on 4 vCPUs (AMD EPYC).", "PBE0-D3(BJ) saddle search and vibrations, in the DFT code (31 atoms): 79 s on 16 vCPUs (AMD EPYC)."]}